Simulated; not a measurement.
{"formula": "RbCrOsO6", "space_group": "P312", "property": "refractive index and optical absorption", "method": {"name": "r²SCAN by independent particles, moved to HSE06's gap, without excitons, local fields, phonons or spin–orbit coupling", "program": "dft", "known_error": "We have no test on magnets, and in our tests on 54 other crystals with direct gaps over 1.2 eV, it missed the refractive index measured below the gap by 3% on average."}, "notes": ["Spin–orbit coupling, which is left out, narrows the band gap by an estimated 0.07 eV, and may move the onsets by as much.", "HSE06 can hold up moments and open a false gap in a compound that is really a metal, as many with one d electron or a mixed valence are.", "The onsets share the error of HSE06's gap. In our tests on 44 magnetic insulators of 3d metals, HSE06 missed the measured gap, mostly an edge of absorption, by 0.7 eV on average, and was usually too wide.", "The remaining notes are on the crystal's structure and ground state.", "r²SCAN can choose the wrong magnetic order, or give one to a crystal that really has none."], "caution": "Some of these results are doubtful; see the notes after them.", "values": {"refractive_index_at_long_wavelengths": 2.78, "electronic_permittivity": 7.95, "refractive_index_at_589_nm": 2.22, "refractive_index_at_589_nm_by_polarisation": {"across c": 2.26, "along c": 2.2}, "birefringence_at_long_wavelengths": 1.027, "birefringence_at_589_nm": 0.777, "abbe_number": null, "onset_of_direct_absorption_at_1_per_μm_eV": 1.26, "onset_above_band_gap_eV": 0.05, "onset_of_direct_absorption_at_10_per_μm_eV": 1.62, "direct_absorption_at_589_nm_per_μm": 46, "efficiency_of_an_ideal_solar_cell_0.5_μm_thick_by_direct_absorption_percent": 31.0}, "structure": {"cell": {"a": 5.116, "c": 6.22}, "sites": [["Rb", "1a", 0, 0, 0], ["Cr", "1d", "1/3", "2/3", 0.5], ["Os", "1f", "2/3", "1/3", 0.5], ["O", "6l", 0.3955, 0.0083, 0.6678]], "relaxed_in": "r²SCAN", "starting_structure": "a calculated one from the Alexandria database"}, "ground_state": {"method": "r²SCAN", "program": "dft", "energy_above_hull_meV_per_atom": 103, "magnetic_order": "antiferromagnetic", "kind_of_order_is_decided_in_this_method": false}, "notes_on_the_results": {"notes": ["Every transition is moved up by 0.87 eV, which makes the least direct gap 1.24 eV, as in HSE06. The band gap in HSE06 is 1.20 eV, and without phonons nothing is absorbed between the two.", "The transition across r²SCAN's least direct gap is forbidden or nearly so: its Kane energy 2|p|²/m is under 0.01 eV. No transition at that point up to 3.0 eV higher has a mean Kane energy of 1 eV.", "The polarisations' onsets lie close together: their spread, from where one reaches 1 per μm to where all do, is 0.02 eV.", "Up to 8 eV, the mean ε₂, smoothed by 0.1 eV, has peaks of 16 at 1.8 eV, 5.5 at 4.4 eV, 4.3 at 6.3 eV and 3.1 at 7.4 eV.", "Light of 589 nm lies above the direct gap, so the index there is the real part of a complex one, which we haven't tested and which can change fast with the wavelength. The mean index doesn't rise from 656 nm to 486, where it is 3.43 and 1.22, so it has no Abbe number.", "The mean indices, the absorption, its onsets and the efficiency are from n and k averaged over the three principal polarisations, whose permittivities are the eigenvalues of the complex tensor. The electronic permittivity is the mean of those eigenvalues in the static limit, and so needn't be the mean index squared. At 589 nm the three polarisations have indices of 1.84, 2.20 and 2.62, and coefficients 4πk/λ of 63, 1.6 and 75 per μm. The calculated state has less symmetry than the space group, so the principal polarisations aren't those that the space group singles out, and this spectrum is that of one domain. A figure across c is from ε averaged over that plane. Where the polarisations differ much, a real film or powder can be far from their mean, depending on its grains' size and orientation. Strong transitions at lower photon energies push at least one polarisation's ε₁ near or below zero there. Local fields and those transitions' lifetimes would move and weaken that resonance, so the values at this wavelength are only rough.", "Sunlight (AM1.5G) offers 39.8 mA/cm² above the band gap of 1.20 eV, of which a film 500 nm thick on a mirror, with no reflection at its front, absorbs 37.1. With only the radiative loss of a perfect absorber with that gap, a film's efficiency would be 31.0%. That is as uncertain as the absorption near the edge.", "The shift exceeds the gap that it corrects, so the strength of the absorption near the edge is uncertain. Where that absorption is strong, the index is uncertain too, even at long wavelengths. In a magnet one shift for all transitions is crude, and those within an ion's own shell, which colour many such crystals, are missing. Its magnetic order, with its orbitals, has less symmetry than the given structure, and so adds to any difference between polarisations. Domains, or warmth, would average that part out. If p, d or f levels of Os form a band edge, spin–orbit coupling mixes them, which can brighten a weak or forbidden transition, though not one that parity forbids.", "The order of its spins splits polarisations that the given structure makes alike, so the spread of the onsets is unsure, and the birefringence may owe something to that order.", "The remaining notes are on the crystal's structure and ground state.", "The magnetic order is undecided, since the states that were compared may fill their orbitals differently.", "In its magnetic order, a distortion shifts atoms by up to 0.02 Å, which is averaged out in the structure that is given.", "The ground state's band edges weren't searched for again with spin–orbit coupling, so its gap with that may be too wide.", "Without a U, the gap in r²SCAN of a compound with moments on an open d shell can be several times too narrow."]}, "run_times": {"this_property": ["HSE06 single point with band energies (36 atoms, 16 k-points, bands at 7 k-points, spin-polarised): 5.4 min on 32 vCPUs (Intel Xeon).", "r²SCAN single point with independent-particle optics (36 atoms, 75 k-points, 306 bands, k·p interpolation between the k-points, spin-polarised): 3.7 min on 16 vCPUs (AMD EPYC).", "r²SCAN single point with independent-particle optics (36 atoms, 75 k-points, 1 k-point for the optics, 82 empty bands, spin-polarised): 4.1 min on 16 vCPUs (AMD EPYC).", "Together these used 4.9 vCPU-hours."]}}